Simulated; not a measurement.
{"formula": "LaSn2Sb", "space_group": "P4/mmm", "property": "band gap", "method": {"name": "HSE06, without phonons or spin–orbit coupling", "program": "dft", "known_error": "In our tests HSE06 closed several narrow gaps, of up to 0.3 eV, and an optical one of 0.75 eV. A zero can also be false where the real crystal has a lower symmetry."}, "structure": {"cell": {"a": 4.676, "c": 5.035}, "sites": [["La", "1a", 0, 0, 0], ["Sn", "2e", 0, 0.5, 0.5], ["Sb", "1c", 0.5, 0.5, 0]], "relaxed_in": "r²SCAN+rVV10", "starting_structure": "a calculated one from the Alexandria database"}, "values": {"band_gap_eV": 0.0, "band_gap_with_spin_orbit_eV": null}, "ground_state": {"method": "r²SCAN+rVV10", "program": "dft", "energy_above_hull_meV_per_atom": 118, "band_gap_eV": 0.0, "band_gap_with_spin_orbit_eV": 0.0, "magnetic_order": "none"}, "notes_on_the_results": {"notes": ["HSE06 with spin–orbit coupling wasn't run, since so plain a metal would have no gap with it either."]}, "run_times": {"this_property": ["HSE06 single point with band energies (4 atoms, 128 k-points, bands at 5 k-points): 13 s on 16 vCPUs (Intel Xeon)."]}}